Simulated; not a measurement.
{"formula": "HfCoSb", "space_group": "F-43m", "property": "point defect", "of": {"defect": "N on Sb's site"}, "method": {"name": "HSE06 supercell at one k-point, with the atoms held where r²SCAN left them after a search in PBEsol, and corrected for its size", "program": "VASP 6.6.1, with our DFT code for the band gap and the permittivities, and pydefect 0.10.1 for the correction"}, "notes": ["An electron that might trap itself beside it wasn't sought. Only the nearest neighbours are listed, so longer bonds may be left out.", "HSE06 may make the gap of a non-magnetic compound of Co far too wide, as it does pyrite's by over 1 eV, so levels may lie nearer one edge or both than is given.", "The remaining notes are on the crystal's structure and ground state.", "The gap in r²SCAN is typically 20 to 30% too narrow, by our tests."], "caution": "Some of these results are doubtful; see the notes after them.", "values": {"host_band_gap_eV": 1.48}, "structure": {"cell": {"a": 6.028}, "sites": [["Hf", "4a", 0, 0, 0], ["Co", "4c", 0.25, 0.25, 0.25], ["Sb", "4b", 0.5, 0.5, 0.5]], "relaxed_in": "r²SCAN", "starting_structure": "a calculated one from the Open Quantum Materials Database"}, "ground_state": {"method": "r²SCAN", "program": "our DFT code", "energy_above_hull_meV_per_atom": 0, "magnetic_order": "none"}, "notes_on_the_results": {"notes": ["Charges from +4 to −4 were calculated, in a supercell of 48 atoms whose images lie 10.4 Å apart. There, at one mean-value k-point, away from Γ, VASP relaxed 39 defect structures with PBEsol, and then, with r²SCAN, the best at each charge that the defect held. A relaxation stops, often at its first step in the second functional, once it is predicted to gain under 4 meV more in the first or 8 meV in the second, and that gain is counted. One that runs out of steps may have up to 50 meV left. The size correction (after Kumagai and Oba) uses a static permittivity of 24.", "VASP then ran HSE06 on nine of the defect's structures and on the perfect cell, with the atoms held. Those are the states that were stable in r²SCAN or might become so, and the hybrid hasn't tested any other charge. The valence-band top is the perfect cell's highest level, moved by r²SCAN's step from its k-point to the true top, and the gap of 1.5 eV is HSE06's by our DFT code. These values leave out spin–orbit coupling, which narrows the ground state's gap by 0.03 eV.", "As the Fermi level rises through the gap, the defect's charge seems to go from +3 to −1, then −4. (+3/−1) isn't settled: at a charge of 0, a further hole may well be held like the one before it, but this method can't show by how much. Whatever that state's energy, the charges +1 and −1 cross 0.32 eV above the valence-band top and 1.16 eV below the conduction-band bottom, so the acceptor level is at least that deep. The charge of +3 may not be stable at all, since the state at a charge of 0 may lie lower. (−1/−4) isn't settled, and came out 1.38 eV above the valence-band top and 0.10 eV below the conduction-band bottom. It takes more than one electron at once (negative U), and there the charge −2 lies 0.38 eV higher and −3 lies 0.12 eV higher.", "Counting from the valence-band top, the study from r²SCAN's energies, in the same gap, has (+2/−1) at 0.31 eV; (−1/−2) at 0.85 eV; (−2/−3) at 0.99 eV; (−3/−4) at 1.11 eV.", "At a charge of −1, with one unpaired electron and 70% of the atoms' spin on four Co, it has 1 Co at 1.86 Å and 4 Hf at 1.95 to 2.62 Å, where Sb had 4 Co at 2.61 Å and 6 Hf at 3.01 Å (of which 2 Hf are now 3.94 Å away and 3 Co are now 3.16 to 3.28 Å away), and lies 1.1 Å off the site, and one Hf atom has moved 2.1 Å towards the defect's site. At a charge of +3, with one unpaired electron and 71% of the atoms' spin on two Co, it has 2 Co at 1.78 Å and 5 Hf at 2.23 to 3.16 Å, where Sb had 4 Co at 2.61 Å and 6 Hf at 3.01 Å (of which 1 Hf is now 3.93 Å away and 2 Co are now 3.40 Å away), and lies 0.9 Å off the site. At a charge of −4, it has 1 Co at 1.90 Å and 4 Hf at 1.92 to 3.03 Å, where Sb had 4 Co at 2.61 Å and 6 Hf at 3.01 Å (of which 2 Hf are now 4.01 Å away and 3 Co are now 3.14 to 3.62 Å away), and lies 1.2 Å off the site, and one Hf atom has moved 1.8 Å towards the defect's site.", "At a charge of +3, HSE06 leaves a force of 1.5 eV/Å, net of any in the perfect cell, on an atom, so that state might gain up to some tenths of an eV by relaxing.", "At a charge of −1 the host's own atoms have taken moments in the hybrid, which the runs without spin lack. That can make it far too stable, so these levels and energies can't be trusted. This method has missed carriers that trap themselves on low-spin Co in its oxides, so it may miss one on Co here, and a level near a band edge may in truth be deeper. That near the conduction-band bottom, and at so high a charge, (−1/−4) may not lie in the gap at all, given the error of the correction for the cell's size.", "These further numbers aren't settled. By HSE06's own states, at +4, +3, +2, +1, 0, −1, −2, −3 and −4, (0/−1) lies 0.18 eV inside the valence band, and (+3/−1) lies 0.43 eV above the valence-band top."], "on_the_method": {"known_error": "This sort of defect wasn't checked systematically, but donors' levels deeper than 0.1 eV were 0.3 eV from measured ones on average, and anion vacancies' 0.5 eV."}}, "run_times": {"this_property": ["Our DFT code, r²SCAN single point (3 atoms, 6×6×6 k-mesh): 4 s on 4 vCPUs (Intel Xeon).", "Our DFT code, HSE06 single point with band energies (3 atoms, 7×7×7 k-mesh, bands at 4 k-points): 31 s on 16 vCPUs (Intel Xeon).", "Our DFT code, r²SCAN single point with band energies (3 atoms, 7×7×7 k-mesh, bands at 4 k-points): 3 s on 4 vCPUs (Intel Xeon).", "Our DFT code, r²SCAN DFPT Γ-point phonons, permittivity and Born charges with their ground state (3 atoms, 7×7×7 k-mesh, further k-points of its own for the field's response): 13 s on 4 vCPUs (AMD EPYC).", "pydefect, finite-size charge corrections, 51 runs: 1 to 4 s each on 4 vCPUs, summing to 99 s.", "Its runs, timed or not, include those on the perfect crystal, and the semilocal search for the defect's structures."]}}